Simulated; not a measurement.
{"formula": "In2O3", "space_group": "Ia-3", "property": "quasiparticle band gap", "method": {"name": "G₀W₀ from r²SCAN, without phonons or spin–orbit coupling, but for the values that name the coupling", "program": "dft", "known_error": "In our tests on 25 oxides such as SnO₂, CaO and LaAlO₃, G₀W₀ from r²SCAN missed 12 measured band gaps by 0.4 eV on average, either way, and lay 0.3 above 13 edges of absorption."}, "notes": ["For the gap with spin–orbit coupling, each band edge is moved as the coupling moves it in r²SCAN.", "Excitons absorb light below this gap: by some tens of meV in a covalent semiconductor, by up to several tenths of an eV in an oxide, and by 1 to 4 eV where molecular ions or separate groups, such as NO₂⁻ or VO₄³⁻, hold them.", "The DFT code gives the quasiparticle levels, and our own scripts extrapolate them in plane waves and k-points and interpolate them onto a denser mesh of k-points."], "caution": "Some of these results are doubtful; see the notes after them.", "values": {"band_gap_eV": 2.86, "gap_type": "direct, or nearly so", "valence_top_at": "Γ", "conduction_bottom_at": "Γ", "least_direct_gap_eV": 2.86, "numerical_error_eV": 0.08, "quasiparticle_weight_at_valence_top": 0.76, "quasiparticle_weight_at_conduction_bottom": 0.83, "gap_between_the_same_states_in_r²SCAN_eV": 1.66, "gap_between_the_same_states_with_bare_exchange_eV": 10.1, "band_gap_with_spin_orbit_eV": 2.85, "least_direct_gap_with_spin_orbit_eV": 2.85}, "measured": ["The measured band gap is 2.7 ± 0.1 eV, a direct gap, at an unstated temperature, by photoemission, on a single crystal, taken here to be of the form with space group Ia-3 (quoted by Nikolaenko et al., arXiv:1407.6471, 2014).", "A measured gap includes the effects of vibrations and of spin–orbit coupling, which usually narrow it, and an optical one is lower again by the exciton's binding. Where the gap is indirect, a value that isn't said to be direct or indirect may be the lowest direct gap.", "Measured: band gap 2.8 eV (indirect).", "Measured: band gap 2.8 eV (cubic).", "Measured: band gap 2.7 eV (300 K, indirect).", "Measured: band gap 2.9 eV (bixbyite).", "Measured: band gap 2.7 eV.", "Measured: optical gap 3.75 eV (direct, undoped)."], "structure": {"cell": {"a": 10.158}, "sites": [["In", "8a", 0, 0, 0], ["In", "24d", 0.2839, 0, 0.25], ["O", "48e", 0.0954, 0.1401, 0.6321]], "relaxed_in": "r²SCAN", "starting_structure": "a measured one from the Crystallography Open Database"}, "ground_state": {"method": "r²SCAN", "program": "dft", "energy_above_hull_meV_per_atom": 0, "band_gap_eV": 1.66, "magnetic_order": "none"}, "notes_on_the_results": {"notes": ["Other k-points, in another valley or along a flat band, lie so near an edge in energy that whether the gap is direct is too close to tell.", "On 16 k-points, with the screening and the empty bands cut off at 100 eV, G₀W₀'s gap is an unconverged 2.38 eV. Extrapolating the mesh, from 8 and 16 points, changes that by +0.01 eV. Extrapolating the basis, by runs with harder PAW files and cutoffs of up to 260 eV on a coarser mesh, and by a remainder that is fitted to higher cutoffs in small cells, changes it by +0.47 eV. The numerical error is about ±0.08 eV, mostly from the basis.", "Spin–orbit coupling changes r²SCAN's gap by under 0.02 eV."]}, "run_times": {"this_property": ["G₀W₀@r²SCAN quasiparticle energies with their ground state, 4 runs (40 atoms): from 1.9 min (1 k-point, 1,520 bands, 105 eV screening cutoff) to 14 min (16 k-points, 1,366 bands, 100 eV screening cutoff) on 16 vCPUs (Intel Xeon), summing to 27 min.", "G₀W₀@r²SCAN quasiparticle energies with their ground state (40 atoms, 1 k-point, 1,366 bands, 100 eV screening cutoff): 2.1 min on 4 vCPUs (Intel Xeon).", "G₀W₀@r²SCAN quasiparticle energies with their ground state (40 atoms, 1 k-point, 5,229 bands, 260 eV screening cutoff): 8.8 min on 60 vCPUs (Intel Xeon).", "r²SCAN single point with band energies, 2 runs (40 atoms, 3×3×3 k-mesh, bands at 1 k-point): 5 to 25 s each on 16 vCPUs (Intel Xeon).", "r²SCAN+SOC single point with band energies (40 atoms, 3×3×3 k-mesh, with a search for the band edges): 23 s on one H100 GPU.", "Together these used 16 vCPU-hours and 23 s of an H100."]}}